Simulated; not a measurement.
{"formula": "EuTe", "space_group": "Fm-3m", "property": "the elastic constants, and the bulk, shear and Young's moduli", "method": {"name": "small strains, starting from the crystal as relaxed in PBE", "program": "our DFT code", "run_in": "PBE", "as_run": ["Our DFT code strained the relaxed crystal, in PBE."], "in_general": "The cell is strained slightly along each independent direction, its atoms are relaxed, and the elastic constants are read from the stresses, in the ground state's own method and magnetic order. The moduli are Hill's means for a dense polycrystal at 0 K. They say how a perfect crystal gives at first, and nothing of when it yields or breaks. Our DFT code, VASP or ABINIT gives the forces and stresses, and our own scripts fit the constants to them. Outside our DFT code they also relax the atoms, and they correct VASP's stress for its cutoff.", "caveats": ["The ground state's runs didn't search the filling of the open d or f shell, so a state of lower energy, perhaps with a gap, may have been missed."]}, "notes": ["Our DFT code strained the relaxed crystal, in PBE."], "values": {"bulk_modulus_in_GPa": 34, "shear_modulus_in_GPa": 23, "Young's_modulus_in_GPa": 57}, "structure": {"cell": {"a": 6.538}, "sites": [["Eu", "4a", 0, 0, 0], ["Te", "4b", 0.5, 0.5, 0.5]], "relaxed_in": "PBE", "starting_structure": "a measured one from the Crystallography Open Database"}, "notes_on_the_results": {"notes": ["Elastic constants in GPa (atoms relaxed under strains of about 2%): C₁₁ = 89.3, C₁₂ = 5.8, C₄₄ = 15.5.", "A polycrystal, by Hill's mean: bulk modulus 33.6 GPa, shear modulus 23.3 GPa, Young's modulus 56.8 GPa, Poisson's ratio 0.22."]}, "run_times": {"this_calculation": ["Our DFT code, PBE relaxation in a fixed cell for the elastic constants, 2 runs (2 atoms, 18×18×18 k-mesh, spin-polarised, 1 step): 15 to 72 s each on 16 vCPUs.", "Our DFT code, PBE relaxation in a fixed cell for the elastic constants (2 atoms, 18×18×18 k-mesh, spin-polarised, 1 step): 50 s on 4 vCPUs (Intel Xeon).", "Together these used 27 vCPU-minutes."]}}